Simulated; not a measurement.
{"formula": "Mn2P2S7", "space_group": "C2", "property": "lattice thermal conductivity", "of": {"temperature_K": 300}, "method": {"name": "the phonons' Boltzmann equation with three-phonon, four-phonon and isotope scattering but none by spins, and wave-like tunnelling between branches, on forces from r²SCAN", "program": "The DFT code, phono3py 4.13 and FourPhonon 1.3, with our own scripts for the force constants", "known_error": "In our test of r²SCAN near 300 K on 44 crystals that are bonded in three dimensions, it lay typically 13% above single crystals' measured values and 50% above polycrystals', and one in ten was off by a factor of 2. None of those was a metal or a magnet, or held hydrogen."}, "notes": ["The crystal is taken as perfectly ordered, and any mixing of its elements on one kind of site, as in a solid solution, would usually lower the conductivity, and greatly if their masses differ widely.", "The conductivity is a mean over directions, for the perfect lattice as it is at 0 K, whether or not that survives to this temperature.", "The force constants were fitted to the forces in 70 randomly displaced supercells, with Born charges found by perturbation theory with PBEsol+U, on the crystal as relaxed in that, with a U of 3.9 eV on Mn.", "The forces are those of the antiferromagnetic state that was calculated, at 0 K. Heat that the spins carry is left out, and so is their scattering of phonons. That scattering would lower the lattice's part, above all where the spins are disordered. In our test at 300 K, MnF₂, MnO and MnTe, and NiO and Fe₂O₃ with a U, came out at 0.7 to 1.4 times their measured conductivities, but Cr₂O₃ at 3.4 times.", "The strongest bonds set the cubic forces' share, which says little of a loosely held atom.", "The carriers' medians are weighted by the heat that each mode carries, and that of the free path needn't be the product of the other two. These medians follow whichever modes still carry the heat, so more scattering can raise them.", "Branches are counted from the lowest at each wavevector.", "The phonons' mesh has 770 wavevectors, and a listed mode's share of the heat is that of all its equivalent wavevectors together. The modes nearest Γ also stand for the longer waves that the mesh misses, so their shares, and those of the lowest frequencies, depend on the mesh.", "Tunnelling between branches is in the conductivity, and is left out of the shares of the heat and of the medians.", "An element's sites are numbered in the order in which the structure lists them.", "The heat capacity and the diffusivity too are the vibrations' alone.", "Wavevectors q are in the reciprocal axes of the conventional cell.", "The remaining notes are on the crystal's structure and ground state.", "r²SCAN can choose the wrong magnetic order, or give one to a crystal that really has none."], "caution": "The crystal's structure or ground state is in some doubt; see the notes after the results.", "structure": {"cell": {"a": 10.71, "b": 5.809, "c": 8.414, "beta": 106.9}, "sites": [["Mn", "4c", 0.1974, 0, 0.6495], ["P", "4c", 0.0842, 0.97, 0.2063], ["S", "2a", 0, 0.1929, 0], ["S", "4c", 0.0414, 0.7604, 0.7294], ["S", "4c", 0.1407, 0.2232, 0.3898], ["S", "4c", 0.2306, 0.8027, 0.1524]], "relaxed_in": "r²SCAN", "starting_structure": "a calculated one from the Open Quantum Materials Database"}, "values": {"conductivity_W_per_m_K": 2.2, "conductivity_by_axis_W_per_m_K": {"a": 2.4, "b": 1.9, "c": 2.2}, "principal_conductivities_W_per_m_K": [1.9, 2.0, 2.7], "isotopically_pure_conductivity_W_per_m_K": 2.2, "conductivity_in_100_nm_grains_W_per_m_K": 1.5, "conductivity_by_axis_within_one_100_nm_grain_W_per_m_K": {"a": 1.6, "b": 1.3, "c": 1.5}, "frequency_below_which_heat_is_carried_in_100_nm_grains_cm-1": {"50%": 40, "90%": 112}, "percent_of_heat_by_the_lowest_three_branches_in_100_nm_grains": 79, "lattice_thermal_diffusivity_mm2_per_s": 1.4, "isochoric_heat_capacity_MJ_per_m3_K": 1.56, "heat_carriers": {"median_free_path_nm": 41, "median_speed_km_per_s": 2.3, "median_lifetime_ps": 18, "percent_of_heat_capacity_that_carries_half_the_heat": 0.7}, "frequency_below_which_heat_is_carried_cm-1": {"50%": 34, "90%": 72}, "percent_of_heat_by_frequency_cm-1": {"0 to 20": 19, "20 to 40": 44, "40 to 60": 22, "60 to 80": 5, "80 to 100": 2, "100 to 120": 1, "120 to 140": 1, "over 140": 5}, "percent_of_heat_by_branch": {"1": 35, "2": 30, "3": 21, "4": 4, "5": 1, "6": 1, "7 to 33": 8}, "modes_that_carry_the_most_heat": [{"branch": 1, "at": "q = (1/5, 1/11, −1/7)", "equivalent_wavevectors": 4, "frequency_cm-1": 18, "speed_km_per_s": 2.9, "lifetime_ps": 42, "percent_of_heat": 2.2}, {"branch": 2, "at": "q = (1/5, 1/11, 0)", "equivalent_wavevectors": 4, "frequency_cm-1": 21, "speed_km_per_s": 2.9, "lifetime_ps": 38, "percent_of_heat": 2.1}, {"branch": 3, "at": "q = (1/5, 1/11, 0)", "equivalent_wavevectors": 4, "frequency_cm-1": 36, "speed_km_per_s": 4.0, "lifetime_ps": 20, "percent_of_heat": 2.1}, {"branch": 3, "at": "q = (0, 1/11, 1/7)", "equivalent_wavevectors": 4, "frequency_cm-1": 33, "speed_km_per_s": 4.0, "lifetime_ps": 21, "percent_of_heat": 2.1}, {"branch": 3, "at": "q = (0, 0, 1/7)", "equivalent_wavevectors": 2, "frequency_cm-1": 28, "speed_km_per_s": 4.5, "lifetime_ps": 27, "percent_of_heat": 2.0}, {"branch": 1, "at": "q = (0, 1/11, 1/7)", "equivalent_wavevectors": 4, "frequency_cm-1": 16, "speed_km_per_s": 2.8, "lifetime_ps": 39, "percent_of_heat": 1.9}, {"branch": 2, "at": "q = (0, 0, 1/7)", "equivalent_wavevectors": 2, "frequency_cm-1": 12, "speed_km_per_s": 2.1, "lifetime_ps": 120, "percent_of_heat": 1.9}, {"branch": 3, "at": "q = (0, 1/11, 0)", "equivalent_wavevectors": 2, "frequency_cm-1": 20, "speed_km_per_s": 3.8, "lifetime_ps": 40, "percent_of_heat": 1.8}], "heat_capacity_weighted_anharmonic_linewidth_percent_of_frequency": 2.2, "cubic_forces_at_classical_thermal_displacements_percent_of_harmonic": 17, "four_phonon_percent_of_heat_carrying_phonons_scattering": 15, "tunnelling_percent_of_conductivity": 5}, "ground_state": {"method": "r²SCAN", "program": "dft", "energy_above_hull_meV_per_atom": 54, "magnetic_order": "antiferromagnetic"}, "notes_on_the_results": {"notes": ["The direction of the lowest principal value lies along b.", "The conductivity would be 18% higher without four-phonon scattering, and unchanged in the relaxation-time approximation.", "Our own correction for the longest sound waves, which phono3py's mesh samples poorly, gives 14% of the conductivity.", "The grains' walls are taken to scatter every phonon. The conductivity in grains includes 0.12 W/(m K) of tunnelling, which was calculated again with the walls' scattering added to the modes' widths. The values by axis within one grain include tunnelling.", "Tunnelling isn't calculated again for the mean values without four-phonon scattering and with one isotope of each element, but is held at 0.12 W/(m K).", "By the fitted force constants, the lowest optical mode at Γ is 55 cm⁻¹, moving the atoms mostly along a, with 52% of its kinetic energy on S (20% on S2 and 19% on S3), 37% on Mn and 11% on P; and the lowest mode of the waves that double the cell, at q = (0, 0, 1/2), is 30 cm⁻¹, with 54% of its kinetic energy on S (18% on S4 and 17% on S2), 33% on Mn and 13% on P. Under 40 cm⁻¹ the fit can be off by tens of cm⁻¹, and can hide a weak instability. A mode can be low because its atoms are heavy, so these shares needn't show which atom is held most loosely.", "A separate calculation of its harmonic spectrum, by frozen waves, found no imaginary mode at its own wavevectors.", "The remaining notes are on the crystal's structure and ground state.", "Without a U, the gap in r²SCAN of a compound with moments on an open d shell can be several times too narrow."]}, "run_times": {"this_property": ["Drawing of randomly displaced supercells: 2 s on 4 vCPUs (Intel Xeon).", "r²SCAN single point, 74 runs (spin-polarised): from 9 s (66 atoms, 3 k-points) to 2.0 min (110 atoms, 9 k-points) on 16 vCPUs, summing to 48 min.", "PBEsol+U single point (22 atoms, 24 k-points, spin-polarised): 19 s on 4 vCPUs (Intel Xeon).", "PBEsol+U single point (22 atoms, 100 k-points, spin-polarised): 27 s on 16 vCPUs (Intel Xeon).", "PBEsol+U relaxation (22 atoms, 24 k-points, spin-polarised, 10 steps): 14 s on 16 vCPUs (AMD EPYC).", "PBEsol+U single point with band energies, 2 runs (22 atoms, 100 k-points, spin-polarised): 16 s (bands at 42 k-points) and 19 s (bands at 62 k-points) on 16 vCPUs (AMD EPYC).", "PBEsol+U DFPT permittivity and Born charges with their ground state (22 atoms, 36 k-points, further k-points of its own for the field's response, spin-polarised): 63 s on 16 vCPUs (Intel Xeon).", "phono3py and FourPhonon, phonon Boltzmann transport with three-phonon scattering and randomly sampled four-phonon processes, after a fit of force constants to given forces (11 atoms, 770 three-phonon q-points): 7.8 min on 16 vCPUs (AMD EPYC).", "Together these used 15 vCPU-hours."]}}